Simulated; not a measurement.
{"formula": "Ba2Mg12In7", "space_group": "P-3", "property": "plasma frequency and Fermi velocity", "method": {"name": "r²SCAN", "program": "The DFT code and BoltzTraP2 26.3.1", "known_error": "In our tests on 28 metals, its plasma frequencies missed the measured ones by 13% in the median and were mostly too high, most of all in the magnets Fe and FeSn, at 1.7 and 2.6 times the measured."}, "notes": ["BoltzTraP2 interpolated the bands from 4270 irreducible k-points. The sums over the Fermi surface are at 300 K, without spin–orbit coupling. The plasma frequency is Drude's, unscreened. All electrons are taken to have one mean free path λ, which isn't calculated. Correlations that make electrons heavier are left out."], "structure": {"cell": {"a": 11.744, "c": 4.695}, "sites": [["Ba", "2d", "1/3", "2/3", 0.2463], ["Mg", "6g", 0.0476, 0.4285, 0.7489], ["Mg", "6g", 0.1194, 0.2665, 0.2527], ["In", "1a", 0, 0, 0], ["In", "6g", 0.1188, 0.709, 0.7488]], "relaxed_in": "r²SCAN", "starting_structure": "a calculated one from the Alexandria database"}, "values": {"plasma_frequency_eV": 3.14, "rms_fermi_velocity_1e5_m_per_s": 4.66, "resistivity_times_mean_free_path_1e-16_ohm_m2": 25.0, "lowest_plasma_frequency_eV": 2.7, "highest_plasma_frequency_eV": 3.89, "resistivity_times_mean_free_path_along_best_axis_1e-16_ohm_m2": 17.1, "resistivity_times_mean_free_path_along_worst_axis_1e-16_ohm_m2": 32.6}, "ground_state": {"method": "r²SCAN", "program": "dft", "energy_above_hull_meV_per_atom": 35, "magnetic_order": "none"}, "notes_on_the_results": {"notes": ["The plasma frequency is 2.70 eV in the ab plane and 3.89 along c, with a root mean square of 3.14. On their own k-mesh, these sums have 0.47 states per eV and atom at the Fermi level.", "The resistivity times λ is 32.6 × 10⁻¹⁶ Ω m² in the ab plane and 17.1 along c, with a harmonic mean of 25.0."]}, "run_times": {"this_property": ["r²SCAN single point with band energies, 13 runs (21 atoms, 84 k-points): from 16 s (bands at 32 k-points) to 2.9 min (bands at 1,424 k-points) on 16 vCPUs, summing to 18 min.", "BoltzTraP2, band interpolation and Boltzmann transport, 5 runs (21 atoms, 10 bands): from 3 s (32 irreducible k-points) to 12 s (1,619 irreducible k-points) on 4 vCPUs (Intel Xeon), summing to 27 s.", "BoltzTraP2, band interpolation and Boltzmann transport (21 atoms, 10 bands, 4,270 irreducible k-points): 55 s on 32 vCPUs (Intel Xeon).", "Together these used 5.2 vCPU-hours."]}}